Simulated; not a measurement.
{"series": "A free film of tetragonal (P4₂/nmc) Hf0.5Zr0.5O2 with (110) faces, 4 layers of cations thick, at its crystal's own lattice, with both faces ended alike", "what_changes": "the ending", "about": "These values are gathered from the members' own records, and the series may have further members that aren't given here. A pair of members is compared in the methods that have both. The methods disagree on it if two put it in opposite orders, each by more than any stated margin, and it's otherwise too close to tell if one is within that margin. Signs are counted likewise. A percentage is null where the mean size is within the margin. Agreement between methods doesn't show that they're right.", "quantities": [{"quantity": "the film's gap, in eV", "methods_and_checks": [{"for": ["bare"], "about": "Single points, in VASP unless another code is named, on r²SCAN+rVV10 structures that the learned potential PET-MAD searched, at 0 K with static nuclei. One-shot HSE06 is HSE06's energy and levels on r²SCAN+rVV10's orbitals, without self-consistency. The crystals' ionisation energies in HSE06, one-shot or self-consistent, against 9 from photoemission on oxides and GaN: 7% off on average (our mark is 10%), and 3 are too large in size; the changes between them are 71% off (mark 50%), and 24 of 27 go the right way. This missed our marks. A search with twice the effort, from another seed, found a lower form, by over 0.02 J/m², in 0 of 40 bare films that keep their phase. The largest gain was 0.00 J/m², or 0% of their mean surface energy. The records give the forms so found, but a film with no such start may have missed as much. One-shot gaps are wider than self-consistent ones by 10% in TiO2, 32% in CeO2, and within 5% of them in our other compounds that had both."}, {"for": ["2 × (H2O taken up) on each face"], "about": "Single points, in VASP unless another code is named, on r²SCAN+rVV10 structures that the learned potential PET-MAD searched, at 0 K with static nuclei. One-shot HSE06 is HSE06's energy and levels on r²SCAN+rVV10's orbitals, without self-consistency. The crystals' ionisation energies in HSE06, one-shot or self-consistent, against 9 from photoemission on oxides and GaN: 7% off on average (our mark is 10%), and 3 are too large in size; the changes between them are 71% off (mark 50%), and 24 of 27 go the right way. This missed our marks. A search with twice the effort, from another seed, found a lower form, by over 0.02 J/m², in 3 of 34 films with an ending or moved ions that keep their phase. The largest gain was 0.09 J/m², or 8% of their mean surface energy. The records give the forms so found, but a film with no such start may have missed as much. With hydrogen on the faces, the levels depend on which of several nearly tied arrangements is lowest. In 33 of our first 94 watered films with several forms, those within 0.1 eV of each other differed by over 0.5 eV in the vacuum's step, and by up to 1.9 eV, or 30% of an ionisation energy. One-shot gaps are wider than self-consistent ones by 10% in TiO2, 32% in CeO2, and within 5% of them in our other compounds that had both."}, {"for": ["2 × (O replaced by 2 F) on each face"], "about": "Single points, in VASP unless another code is named, on r²SCAN+rVV10 structures that the learned potential PET-MAD searched, at 0 K with static nuclei. One-shot HSE06 is HSE06's energy and levels on r²SCAN+rVV10's orbitals, without self-consistency. The crystals' ionisation energies in HSE06, one-shot or self-consistent, against 9 from photoemission on oxides and GaN: 7% off on average (our mark is 10%), and 3 are too large in size; the changes between them are 71% off (mark 50%), and 24 of 27 go the right way. This missed our marks. A search with twice the effort, from another seed, found a lower form, by over 0.02 J/m², in 3 of 34 films with an ending or moved ions that keep their phase. The largest gain was 0.09 J/m², or 8% of their mean surface energy. The records give the forms so found, but a film with no such start may have missed as much. One-shot gaps are wider than self-consistent ones by 10% in TiO2, 32% in CeO2, and within 5% of them in our other compounds that had both."}], "members": [{"member": "bare", "note": "It keeps its phase only while its symmetry is held.", "r²SCAN+rVV10": 3.51, "one-shot HSE06": 4.74, "HSE06": 4.6}, {"member": "2 × (H2O taken up) on each face", "r²SCAN+rVV10": 4.89, "one-shot HSE06": 6.14, "HSE06": 5.89}, {"member": "2 × (O replaced by 2 F) on each face", "note": "It has left its phase, as it was cut, and its middle fits the monoclinic (P2₁/c) crystal.", "r²SCAN+rVV10": 4.46, "one-shot HSE06": 5.68, "HSE06": 5.59}], "agreement": {"margin": 0.05, "all methods": {"on_each_member's_sign": {"agree": 3, "disagree": 0}, "on_each_pair's_order": {"agree": 3, "disagree": 0}}, "one-shot HSE06 against r²SCAN+rVV10": {"on_each_member's_sign": {"agree": 3, "disagree": 0}, "on_each_pair's_order": {"agree": 3, "disagree": 0}, "mean_difference": 1.23, "mean_absolute_difference_as_percent_of_the_mean_size": 28.8, "mean_absolute_difference_in_changes_between_members_as_percent_of_their_mean_size": 2.2}, "HSE06 against r²SCAN+rVV10": {"on_each_member's_sign": {"agree": 3, "disagree": 0}, "on_each_pair's_order": {"agree": 3, "disagree": 0}, "mean_difference": 1.07, "mean_absolute_difference_as_percent_of_the_mean_size": 25.0, "mean_absolute_difference_in_changes_between_members_as_percent_of_their_mean_size": 9.4}}}, {"quantity": "the crystal's ionisation energy through the film's faces, as their mean, in eV", "methods_and_checks": [{"for": ["bare"], "about": "Single points, in VASP unless another code is named, on r²SCAN+rVV10 structures that the learned potential PET-MAD searched, at 0 K with static nuclei. One-shot HSE06 is HSE06's energy and levels on r²SCAN+rVV10's orbitals, without self-consistency. The crystals' ionisation energies in HSE06, one-shot or self-consistent, against 9 from photoemission on oxides and GaN: 7% off on average (our mark is 10%), and 3 are too large in size; the changes between them are 71% off (mark 50%), and 24 of 27 go the right way. This missed our marks. A search with twice the effort, from another seed, found a lower form, by over 0.02 J/m², in 0 of 40 bare films that keep their phase. The largest gain was 0.00 J/m², or 0% of their mean surface energy. The records give the forms so found, but a film with no such start may have missed as much. One-shot gaps are wider than self-consistent ones by 10% in TiO2, 32% in CeO2, and within 5% of them in our other compounds that had both."}, {"for": ["2 × (H2O taken up) on each face"], "about": "Single points, in VASP unless another code is named, on r²SCAN+rVV10 structures that the learned potential PET-MAD searched, at 0 K with static nuclei. One-shot HSE06 is HSE06's energy and levels on r²SCAN+rVV10's orbitals, without self-consistency. The crystals' ionisation energies in HSE06, one-shot or self-consistent, against 9 from photoemission on oxides and GaN: 7% off on average (our mark is 10%), and 3 are too large in size; the changes between them are 71% off (mark 50%), and 24 of 27 go the right way. This missed our marks. A search with twice the effort, from another seed, found a lower form, by over 0.02 J/m², in 3 of 34 films with an ending or moved ions that keep their phase. The largest gain was 0.09 J/m², or 8% of their mean surface energy. The records give the forms so found, but a film with no such start may have missed as much. With hydrogen on the faces, the levels depend on which of several nearly tied arrangements is lowest. In 33 of our first 94 watered films with several forms, those within 0.1 eV of each other differed by over 0.5 eV in the vacuum's step, and by up to 1.9 eV, or 30% of an ionisation energy. One-shot gaps are wider than self-consistent ones by 10% in TiO2, 32% in CeO2, and within 5% of them in our other compounds that had both."}, {"for": ["2 × (O replaced by 2 F) on each face"], "about": "Single points, in VASP unless another code is named, on r²SCAN+rVV10 structures that the learned potential PET-MAD searched, at 0 K with static nuclei. One-shot HSE06 is HSE06's energy and levels on r²SCAN+rVV10's orbitals, without self-consistency. The crystals' ionisation energies in HSE06, one-shot or self-consistent, against 9 from photoemission on oxides and GaN: 7% off on average (our mark is 10%), and 3 are too large in size; the changes between them are 71% off (mark 50%), and 24 of 27 go the right way. This missed our marks. A search with twice the effort, from another seed, found a lower form, by over 0.02 J/m², in 3 of 34 films with an ending or moved ions that keep their phase. The largest gain was 0.09 J/m², or 8% of their mean surface energy. The records give the forms so found, but a film with no such start may have missed as much. One-shot gaps are wider than self-consistent ones by 10% in TiO2, 32% in CeO2, and within 5% of them in our other compounds that had both."}], "members": [{"member": "bare", "note": "It keeps its phase only while its symmetry is held.", "r²SCAN+rVV10": 8.32, "one-shot HSE06": 9.03, "HSE06": 9.05}, {"member": "2 × (H2O taken up) on each face", "r²SCAN+rVV10": 5.91, "one-shot HSE06": 6.62, "HSE06": 6.61}, {"member": "2 × (O replaced by 2 F) on each face", "note": "It has left its phase, as it was cut, and its middle fits the monoclinic (P2₁/c) crystal."}], "agreement": {"margin": 0.05, "all methods": {"on_each_member's_sign": {"agree": 2, "disagree": 0}, "on_each_pair's_order": {"agree": 1, "disagree": 0}}, "one-shot HSE06 against r²SCAN+rVV10": {"on_each_member's_sign": {"agree": 2, "disagree": 0}, "on_each_pair's_order": {"agree": 1, "disagree": 0}, "mean_difference": 0.71, "mean_absolute_difference_as_percent_of_the_mean_size": 10.0, "mean_absolute_difference_in_changes_between_members_as_percent_of_their_mean_size": 0.0}, "HSE06 against r²SCAN+rVV10": {"on_each_member's_sign": {"agree": 2, "disagree": 0}, "on_each_pair's_order": {"agree": 1, "disagree": 0}, "mean_difference": 0.715, "mean_absolute_difference_as_percent_of_the_mean_size": 10.0, "mean_absolute_difference_in_changes_between_members_as_percent_of_their_mean_size": 1.2}}}, {"quantity": "the mean surface stress, in N/m", "methods_and_checks": [{"for": ["bare"], "about": "Single points, in VASP unless another code is named, on r²SCAN+rVV10 structures that the learned potential PET-MAD searched, at 0 K with static nuclei. One-shot HSE06 is HSE06's energy and levels on r²SCAN+rVV10's orbitals, without self-consistency. It hasn't been checked against measurements. A search with twice the effort, from another seed, found a lower form, by over 0.02 J/m², in 0 of 40 bare films that keep their phase. The largest gain was 0.00 J/m², or 0% of their mean surface energy. The records give the forms so found, but a film with no such start may have missed as much."}, {"for": ["2 × (H2O taken up) on each face", "2 × (O replaced by 2 F) on each face"], "about": "Single points, in VASP unless another code is named, on r²SCAN+rVV10 structures that the learned potential PET-MAD searched, at 0 K with static nuclei. One-shot HSE06 is HSE06's energy and levels on r²SCAN+rVV10's orbitals, without self-consistency. It hasn't been checked against measurements. A search with twice the effort, from another seed, found a lower form, by over 0.02 J/m², in 3 of 34 films with an ending or moved ions that keep their phase. The largest gain was 0.09 J/m², or 8% of their mean surface energy. The records give the forms so found, but a film with no such start may have missed as much."}], "members": [{"member": "bare", "note": "It keeps its phase only while its symmetry is held.", "r²SCAN+rVV10": 4.2}, {"member": "2 × (H2O taken up) on each face", "r²SCAN+rVV10": -0.36}, {"member": "2 × (O replaced by 2 F) on each face", "note": "It has left its phase, as it was cut, and its middle fits the monoclinic (P2₁/c) crystal."}]}]}